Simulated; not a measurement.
{"material": "amorphous SiO₂/largely crystalline HfO₂ with an oxide layer of 75% Al and 25% Ho", "family": "dipole layers between amorphous silica and largely crystalline hafnia", "design": {"dopant": "Al", "codopant": "Ho", "share": 25}, "added_cations_1e14_per_cm2": {"Al": 5.44, "Ho": 1.81}, "method": "Learned potentials made this structure. NEP89 quenched the two films, and PET-MAD relaxed them, and then, with every mass set to 25 u, melted the middle of the stack at 5000 K, held it at 3200 K for 4.5 ps, cooled it to 1400 K in 9 ps and then to 100 K, and relaxed it. r²SCAN in our DFT code at 500 eV (PAW, Γ point, dipole correction) then relaxed it for up to 12 steps, towards 0.12 eV/Å. Atoms tagged 0 stayed where the potentials put them, and those tagged 2 moved as one body. The undoped stacks' and crystalline oxides' values were calculated beforehand in our DFT code, with the same PAW files. A threshold shift is the vacuum step of a blank, which is the same stack with a layer of HfO₂, less this stack's. The learned potential is poor for open 4f shells, so it melted Y in place of Ho, and only the DFT relaxation tells the two apart. There Ho is trivalent, with its 4f electrons held in the core, so their levels are left out of the gap.", "check_against_measurements": "This method missed its check: for six elements, differences between mean shifts were 0.32 V off, where 0.25 was allowed and predicting no change gives 0.44. That supports a large change's direction, and not its size. The other quantities are unchecked. Measured with Al alone, in other stacks: +40 mV for each 10¹⁴/cm² (Suarez-Segovia et al., IEEE Electron Device Letters), and +0.12 V for 0.56 nm of its oxide (Zheng et al., IEEE Transactions on Electron Devices, 2022). No measured shift was compared for Ho.", "limits": "There is no silicon channel, gate metal or fixed charge, and the layer was put at the interface by hand. The potentials have no explicit long-range electrostatics. PET-MAD's energies favour large dipoles more than r²SCAN's do, so it probably exaggerates differences between layers. The slab's free faces can set its gap. The melt's height is fixed by an assumed volume for each oxide, which the added thickness mostly repeats.", "note": "This is one small glass. Its step scatters from glass to glass by 0.6 to 1.2 V, depending on the layer, so only the mean of many is a prediction. A state's shares are as our DFT code divides it among the atoms, and another division would give other shares.", "caution": "Some of these results are doubtful; see the notes after them.", "zero_of_the_shifts": "The blank only adds HfO₂ to HfO₂, which should shift nothing, yet its vacuum step lies 0.26 ± 0.05 V from that of the stack with no layer, for an unknown cause. So the zero of these shifts is unsure by about that much, and those from the blank were mostly more negative than the measured ones.", "threshold_shift_of_all_cells_V": {"mean": 0.084, "standard_error": 0.072, "cells": 127, "mean_from_the_stack_with_no_layer": 0.348}, "r2SCAN": {"vacuum_step_hafnia_less_silica_eV": -1.284, "slab_gap_eV": 4.134, "highest_filled_state_shares": {"Si": 0.0, "O": 0.95, "Hf": 0.05, "Al": 0.0, "Ho": 0.0}, "lowest_empty_state_shares": {"Si": 0.0, "O": 0.48, "Hf": 0.47, "Al": 0.01, "Ho": 0.04}, "threshold_shift_V": 0.322, "largest_force_left_eV_per_angstrom": 0.066, "dopants": {"Al": {"effective_coordination_number": 4.27, "oxygen_bond_angstrom": 1.785, "share_of_its_oxygens_on_Si": 0.56, "share_of_its_oxygens_on_Hf": 0.33}, "Ho": {"effective_coordination_number": 5.25, "oxygen_bond_angstrom": 2.238, "share_of_its_oxygens_on_Si": 0.18, "share_of_its_oxygens_on_Hf": 0.64}}, "Si_O_Si_bridges": 41, "oxygens_on_one_Si": 14, "O_O_bonds": 0}, "structure_from_the_learned_potentials": {"cell_angstrom": [10.5, 10.5, 28.0], "elements": "Si O Si O O Si Si O Si O O O O Si O Si O O O O Si O Si O O Si Si Si O O O O Si O O Si O O O Si O O O Si O Si O O O O O O O Si Si O O O O O O O Si Si Si O Si O O Si O O Hf Hf Hf Hf Hf O O O Hf Hf O Hf Hf O O O O O O Hf O O O O O O Hf Hf O Hf O O O O O O Hf O O O Hf O Hf O Hf Hf O O O O O Hf O Hf O O O O O Hf Hf O Hf Hf O O O O O O O O O Al Al O O O O Al O Al Al Ho O O Ho Al O O O O", "tags": "11110010100100000000010111100001010100101010001010110011000111111111001122212222211122112112121211111212111212122212112122121212122112212111212211111111111111111111", "positions_angstrom": [[6.901, 4.739, 8.837], [5.29, 2.996, 11.806], [1.464, 2.222, 13.385], [1.922, 3.595, 14.124], [0.617, 8.298, 5.543], [5.634, 7.336, 8.224], [4.581, 4.083, 10.819], [6.863, 6.361, 8.673], [1.514, 7.684, 11.015], [8.092, 10.269, 7.62], [0.619, 5.64, 5.679], [5.003, 7.915, 9.565], [3.835, 1.949, 5.053], [0.667, 4.243, 6.509], [4.625, 6.351, 7.398], [8.202, 0.136, 6.025], [4.425, 3.103, 7.294], [7.179, 9.641, 5.213], [0.771, 4.534, 8.107], [8.822, 2.155, 8.254], [4.677, 1.736, 8.133], [5.906, 2.624, 14.402], [8.435, 2.931, 6.887], [1.493, 1.066, 9.702], [4.765, 9.944, 11.193], [4.73, 6.21, 13.049], [2.663, 1.987, 10.479], [1.352, 7.004, 6.139], [7.817, 1.752, 5.902], [5.42, 7.312, 5.052], [9.778, 3.491, 6.187], [0.774, 8.91, 10.184], [3.579, 0.453, 5.696], [9.469, 10.376, 12.454], [2.006, 3.444, 6.076], [3.967, 8.943, 10.242], [9.753, 10.49, 5.545], [1.272, 7.04, 7.772], [2.994, 9.509, 9.086], [5.799, 8.831, 5.618], [2.357, 1.739, 12.074], [2.869, 7.014, 5.59], [3.027, 3.62, 10.509], [7.788, 0.97, 8.668], [6.238, 1.427, 8.457], [0.658, 9.84, 6.041], [5.481, 4.221, 9.456], [2.009, 0.063, 5.486], [9.748, 6.234, 9.367], [0.725, 9.852, 7.65], [8.091, 0.497, 10.176], [7.133, 1.228, 12.532], [3.978, 0.544, 7.274], [3.627, 3.347, 5.899], [8.882, 5.609, 10.582], [1.452, 1.05, 14.525], [5.976, 8.555, 7.211], [4.214, 4.76, 5.3], [7.401, 4.099, 7.41], [3.026, 8.158, 11.314], [0.891, 7.339, 12.47], [3.99, 1.602, 9.6], [6.481, 2.698, 12.849], [0.751, 5.979, 8.862], [8.082, 0.151, 11.75], [4.622, 5.495, 11.603], [1.44, 10.003, 9.13], [8.039, 4.378, 9.947], [4.566, 9.791, 5.135], [4.319, 6.324, 5.795], [7.283, 9.237, 12.066], [1.646, 6.293, 10.166], [6.84, 4.501, 21.417], [9.427, 2.748, 22.515], [4.177, 9.75, 22.508], [0.305, 6.164, 18.673], [9.43, 9.748, 22.513], [8.28, 1.001, 22.941], [5.431, 6.249, 20.932], [2.709, 6.25, 21.128], [1.593, 4.501, 21.419], [3.481, 7.373, 17.219], [5.451, 10.048, 14.076], [0.158, 2.8, 18.726], [9.426, 6.247, 22.515], [5.471, 4.504, 22.892], [3.837, 0.803, 15.705], [7.182, 5.271, 16.571], [0.221, 8.003, 22.881], [8.768, 2.784, 18.304], [1.26, 9.172, 14.348], [1.594, 8.001, 21.412], [1.121, 7.968, 19.158], [8.279, 4.501, 22.943], [1.796, 10.44, 16.986], [0.22, 4.496, 22.889], [9.851, 5.085, 11.835], [1.422, 1.224, 19.281], [8.078, 9.7, 17.282], [1.436, 4.568, 15.83], [9.593, 10.491, 18.258], [6.842, 7.996, 21.413], [5.03, 6.145, 17.27], [2.706, 2.753, 21.131], [9.837, 4.714, 14.376], [6.854, 0.775, 19.284], [5.969, 2.566, 16.925], [0.182, 2.743, 20.933], [3.043, 1.848, 17.176], [7.961, 6.247, 21.121], [6.68, 8.22, 19.03], [5.428, 2.759, 20.932], [6.844, 1.001, 21.413], [2.706, 9.751, 21.12], [0.87, 9.904, 18.661], [5.47, 1.002, 22.88], [5.937, 0.791, 15.423], [5.171, 9.954, 18.876], [8.28, 7.994, 22.941], [6.706, 4.54, 19.311], [7.956, 2.752, 21.127], [3.03, 8.004, 22.938], [1.198, 2.745, 17.008], [4.177, 2.752, 22.518], [6.02, 9.925, 17.027], [1.591, 1.0, 21.414], [1.98, 6.124, 17.312], [3.03, 0.999, 22.939], [8.856, 6.656, 18.257], [0.179, 9.752, 20.928], [5.471, 8.001, 22.884], [5.445, 4.337, 15.888], [6.889, 2.647, 18.656], [3.03, 4.504, 22.948], [4.179, 6.251, 22.517], [6.851, 6.279, 18.383], [5.429, 9.746, 20.925], [3.514, 3.785, 16.43], [9.083, 8.527, 16.151], [3.175, 8.416, 15.586], [0.186, 6.246, 20.934], [1.111, 4.446, 19.346], [0.22, 0.996, 22.887], [7.953, 9.748, 21.131], [10.323, 4.92, 17.066], [2.436, 10.14, 15.319], [10.314, 6.188, 13.309], [8.817, 7.128, 13.719], [4.152, 1.145, 18.625], [0.914, 6.416, 14.848], [8.014, 0.481, 15.726], [2.034, 7.627, 14.187], [5.394, 5.273, 14.188], [7.597, 7.542, 12.552], [9.378, 3.743, 12.999], [9.004, 6.25, 15.856], [5.785, 7.501, 12.877], [3.331, 6.687, 13.587], [9.959, 10.32, 14.461], [5.568, 9.306, 12.564], [7.682, 3.736, 12.809], [3.696, 8.679, 18.617], [10.396, 2.363, 12.954], [7.91, 6.714, 11.13]]}, "structure_after_r2SCAN": {"cell_angstrom": [10.5, 10.5, 28.0], "elements": "Si O Si O O Si Si O Si O O O O Si O Si O O O O Si O Si O O Si Si Si O O O O Si O O Si O O O Si O O O Si O Si O O O O O O O Si Si O O O O O O O Si Si Si O Si O O Si O O Hf Hf Hf Hf Hf O O O Hf Hf O Hf Hf O O O O O O Hf O O O O O O Hf Hf O Hf O O O O O O Hf O O O Hf O Hf O Hf Hf O O O O O Hf O Hf O O O O O Hf Hf O Hf Hf O O O O O O O O O Al Al O O O O Al O Al Al Ho O O Ho Al O O O O", "tags": "11110010100100000000010111100001010100101010001010110011000111111111001122212222211122112112121211111212111212122212112122121212122112212111212211111111111111111111", "positions_angstrom": [[6.882, 4.744, 8.825], [5.228, 3.121, 11.764], [1.442, 2.357, 13.291], [1.908, 3.753, 13.979], [0.617, 8.298, 5.543], [5.634, 7.336, 8.224], [4.499, 4.173, 10.761], [6.863, 6.361, 8.673], [1.482, 7.726, 10.984], [8.092, 10.269, 7.62], [0.619, 5.64, 5.679], [4.994, 7.925, 9.56], [3.835, 1.949, 5.053], [0.667, 4.243, 6.509], [4.625, 6.351, 7.398], [8.202, 0.136, 6.025], [4.425, 3.103, 7.294], [7.179, 9.641, 5.213], [0.771, 4.534, 8.107], [8.822, 2.155, 8.254], [4.677, 1.736, 8.133], [5.865, 2.777, 14.322], [8.435, 2.931, 6.887], [1.493, 1.095, 9.653], [4.709, 10.0, 11.144], [4.6, 6.307, 12.983], [2.646, 2.034, 10.42], [1.352, 7.004, 6.139], [7.817, 1.752, 5.902], [5.42, 7.312, 5.052], [9.778, 3.491, 6.187], [0.749, 8.953, 10.166], [3.579, 0.453, 5.696], [9.384, 10.476, 12.5], [2.006, 3.444, 6.076], [3.949, 8.956, 10.214], [9.753, 10.49, 5.545], [1.272, 7.04, 7.772], [2.973, 9.501, 9.055], [5.799, 8.831, 5.618], [2.344, 1.819, 12.013], [2.869, 7.014, 5.59], [2.971, 3.669, 10.395], [7.788, 0.97, 8.668], [6.238, 1.427, 8.457], [0.658, 9.84, 6.041], [5.444, 4.282, 9.431], [2.009, 0.063, 5.486], [9.715, 6.248, 9.317], [0.725, 9.852, 7.65], [8.085, 0.501, 10.172], [7.027, 1.309, 12.46], [3.978, 0.544, 7.274], [3.627, 3.347, 5.899], [8.837, 5.658, 10.54], [1.416, 1.217, 14.45], [5.976, 8.555, 7.211], [4.214, 4.76, 5.3], [7.401, 4.099, 7.41], [3.001, 8.179, 11.292], [0.836, 7.439, 12.437], [3.99, 1.624, 9.595], [6.437, 2.808, 12.777], [0.729, 5.984, 8.852], [8.017, 0.211, 11.754], [4.434, 5.587, 11.54], [1.434, 10.027, 9.112], [8.014, 4.395, 9.943], [4.566, 9.791, 5.135], [4.319, 6.324, 5.795], [7.223, 9.293, 12.049], [1.597, 6.316, 10.171], [6.803, 4.861, 21.272], [9.39, 3.108, 22.37], [4.14, 10.11, 22.363], [0.326, 6.507, 18.545], [9.392, 10.108, 22.368], [8.243, 1.362, 22.796], [5.394, 6.609, 20.787], [2.672, 6.61, 20.982], [1.556, 4.861, 21.274], [3.49, 7.622, 17.07], [5.389, 10.131, 14.033], [0.147, 3.239, 18.515], [9.389, 6.607, 22.369], [5.434, 4.864, 22.746], [3.78, 1.001, 15.591], [7.17, 5.418, 16.479], [0.183, 8.363, 22.736], [8.773, 2.955, 18.136], [1.126, 9.326, 14.33], [1.556, 8.362, 21.266], [1.128, 8.306, 19.044], [8.242, 4.861, 22.798], [1.738, 10.66, 16.886], [0.183, 4.856, 22.744], [9.821, 5.168, 11.792], [1.286, 1.589, 19.11], [7.935, 9.743, 17.169], [1.419, 4.746, 15.683], [9.477, 10.507, 18.072], [6.805, 8.356, 21.268], [5.032, 6.38, 17.104], [2.669, 3.113, 20.986], [9.853, 4.773, 14.341], [6.748, 1.111, 19.156], [5.869, 2.78, 16.846], [0.145, 3.103, 20.788], [2.975, 2.061, 17.024], [7.924, 6.607, 20.976], [6.736, 8.534, 18.809], [5.39, 3.119, 20.787], [6.806, 1.361, 21.268], [2.669, 10.112, 20.975], [0.774, 10.224, 18.572], [5.432, 1.362, 22.735], [5.888, 0.945, 15.31], [5.08, 10.261, 18.749], [8.243, 8.354, 22.796], [6.728, 4.844, 19.18], [7.918, 3.113, 20.981], [2.993, 8.365, 22.793], [1.151, 2.958, 16.797], [4.14, 3.112, 22.372], [5.891, 10.141, 16.915], [1.554, 1.361, 21.268], [1.938, 6.439, 17.157], [2.993, 1.359, 22.794], [8.852, 6.91, 18.083], [0.142, 10.112, 20.782], [5.434, 8.361, 22.739], [5.406, 4.521, 15.786], [6.904, 2.949, 18.508], [2.992, 4.864, 22.803], [4.141, 6.612, 22.372], [6.83, 6.544, 18.223], [5.392, 10.107, 20.78], [3.452, 4.045, 16.286], [8.861, 8.634, 15.913], [3.14, 8.647, 15.438], [0.148, 6.606, 20.789], [1.174, 4.822, 19.221], [0.183, 1.356, 22.742], [7.916, 10.108, 20.986], [10.336, 5.074, 17.055], [2.364, 10.323, 15.224], [10.243, 6.279, 13.246], [8.688, 7.092, 13.635], [3.984, 1.372, 18.536], [0.779, 6.594, 14.794], [7.92, 0.635, 15.647], [1.919, 7.792, 14.124], [5.376, 5.378, 14.047], [7.488, 7.579, 12.487], [9.358, 3.828, 12.952], [8.986, 6.376, 15.772], [5.66, 7.586, 12.773], [3.23, 6.754, 13.642], [9.878, 10.547, 14.481], [5.507, 9.397, 12.528], [7.67, 3.805, 12.739], [3.738, 8.841, 18.525], [10.373, 2.456, 12.86], [7.861, 6.773, 11.066]]}, "notes_on_the_results": {"known_limit": "Where our DFT code holds a lanthanide's 4f shell in the core, it uses pslibrary's PAW files with an added f projector. That projector was set by agreement with VASP, so a repeat in VASP isn't wholly independent. "}, "run_times": ["melt and quench of 2 cells with the learned potential PET-MAD, 64 runs (164 atoms): 3,241 to 6,886 s each on 4 vCPUs (AMD EPYC, Intel Xeon).", "r²SCAN relaxation in our DFT code, 128 runs (164 atoms): 120 to 968 s each on 16 vCPUs (AMD EPYC, Intel Xeon).", "HSE06 single point in our DFT code, 4 runs (164 atoms): 566 to 756 s each on 16 vCPUs (AMD EPYC, Intel Xeon)."]}